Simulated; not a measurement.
{"formula": "ZrAl3", "space_group": "I4/mmm", "property": "electric field gradients and quadrupole couplings", "method": {"name": "r²SCAN", "program": "dft", "known_error": "In our tests on 74 crystals, 83 quadrupole couplings of various elements lay typically 10% from the measured ones, and within 25% four times in five, though small ones can be far off."}, "notes": ["The gradients are for atoms at rest. Vzz is the tensor's principal value of largest size. A coupling is the size of eQVzz/h, for the isotope's tabulated quadrupole moment Q (Stone, IAEA, INDC(NDS)-0833, 2021). A site's number counts its element's sites in the structure's order."], "caution": "Some of these results are doubtful; see the notes after them.", "values": {"sites": {"Zr": {"Vzz_1e21_V_per_m2": -1.77, "asymmetry": 0.0, "isotope": "91Zr", "quadrupole_coupling_size_MHz": 7.54, "highest_NQR_line_MHz": 2.26}, "Al1": {"Vzz_1e21_V_per_m2": 2.5, "asymmetry": 0.02, "Vzz_axis": "at right angles to c", "isotope": "27Al", "quadrupole_coupling_size_MHz": 8.87, "highest_NQR_line_MHz": 2.66}, "Al2": {"Vzz_1e21_V_per_m2": -0.9, "asymmetry": 0.0, "Vzz_axis": "along c", "isotope": "27Al", "quadrupole_coupling_size_MHz": 3.19, "highest_NQR_line_MHz": 0.958}, "Al3": {"Vzz_1e21_V_per_m2": 3.12, "asymmetry": 0.0, "Vzz_axis": "along c", "isotope": "27Al", "quadrupole_coupling_size_MHz": 11.1, "highest_NQR_line_MHz": 3.32}}}, "structure": {"cell": {"a": 4, "c": 17.229}, "sites": [["Zr", "4e", 0, 0, 0.1189], ["Al", "4c", 0, 0.5, 0], ["Al", "4d", 0, 0.5, 0.25], ["Al", "4e", 0, 0, 0.3745]], "relaxed_in": "r²SCAN", "starting_structure": "a measured one from the Crystallography Open Database"}, "ground_state": {"method": "r²SCAN", "program": "dft", "energy_above_hull_meV_per_atom": 0, "magnetic_order": "none"}, "notes_on_the_results": {"notes": ["By Löwdin's projections, Al1's p orbital along the axis of Vzz holds 0.64 electrons, and the two across it 0.78 each on average; Al2's p orbital along the axis of Vzz holds 0.79 electrons, and the two across it 0.71 each on average; Al3's p orbital along the axis of Vzz holds 0.58 electrons, and the two across it 0.75 each on average. These counts move charge from anions to cations, so they compare only between sites with like neighbours, and to about 0.03 electron. So small an imbalance says little about the gradient.", "At Zr, a coarser mesh of k-points may change the gradient by up to a quarter, or by 0.04 × 10²¹ V/m² where it is small.", "The remaining notes are on the crystal's structure and ground state.", "Only estimates put some other structures of this formula higher, so one may still be lower. They rest on stored DFT results in the DFT code's r²SCAN."]}, "run_times": {"this_property": ["r²SCAN single point with electric field gradients (8 atoms, 3,087 k-points): 8 s on 16 vCPUs (AMD EPYC).", "r²SCAN single point with electric field gradients (8 atoms, 1,600 k-points): 16 s on 4 vCPUs (Intel Xeon).", "r²SCAN single point (8 atoms, 576 k-points): 9 s on 4 vCPUs (Intel Xeon).", "Together these used 3.8 vCPU-minutes."]}}